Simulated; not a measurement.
{"fragment": "CHCHC", "formula": "C3H2", "face": "NiAl(100)", "about": "Part of a network of reactions for the thermal atomic layer deposition of NiAl on itself. The slab was cut from the crystal at rev-vdW-DF2's lattice (a = 2.881 Å), and is 8.6 Å thick, with its lowest 57% of atoms held and Al outermost. In rev-vdW-DF2 its surface energy is 26% above that of the lowest face that was tried, (110), at chemical potentials midway between those of the film's equilibria with its two neighbouring solids. In rev-vdW-DF2's tests of this slab with Cl, CO and an adatom, a finer k-mesh than the energies' moved an energy of adsorption by up to 0.02 eV (1.4%), a wider cell (where the site was the same) by 0.007 eV (0.4%), and more held layers by 0.03 eV (1.9%), where the percentages are of those energies' mean size.", "method": "Plane-wave PAW DFT. rev-vdW-DF2 made the structures and vibrations, from starts that learned potentials proposed, and r²SCAN+rVV10, optB88-vdW and RPBE are single points on those structures. optB88-vdW is close kin to rev-vdW-DF2, so their agreement shows little, and RPBE has no dispersion, so it binds large fragments too weakly. A star marks what is adsorbed. Each fragment is alone in its cell on a clean face, where a film that grows is crowded and rough. Energies are electronic, with no zero-point energy unless they say so. The slab is Al48Ni36, with its lowest 48 atoms held, in a cell of 1.00 nm² by 25 Å, with a dipole correction. Its k-mesh is 2×2 shifted for structures and 3×3 shifted for energies, which are extrapolated from a Gaussian smearing of 0.2 eV. Each energy had a search for lower electronic states. rev-vdW-DF2's also tested for a magnet, and the other methods have spin only where it found one. Free molecules and solids were relaxed in rev-vdW-DF2 too, in cells and meshes of their own, and each method has one cutoff for them and the slab. Atoms count as bonded within 1.22 times the sum of their covalent radii plus 0.1 Å, and hollows of different stacking aren't told apart. Wavenumbers are with the slab held still, so by the reduced mass the stretch of a bond to one of its atoms is too low, by up to about half where that atom is much the lighter.", "search": "The learned potential PET-MAD relaxed 112 starts, which were made by docking it at random sites. It then tried 64 changes to the lowest. Another learned potential relaxed 144 more starts. DFT relaxed 3 of the proposed structures.", "known_errors": ["Against 9 binding energies of H, O and small molecules on Ru, Rh and Ir, derived from measurements, the mean absolute error was 0.33 eV (29% of the mean size) in rev-vdW-DF2, 0.49 (43%) in r²SCAN+rVV10, 0.33 (29%) in optB88-vdW and 0.29 (25%) in RPBE. In rev-vdW-DF2, all of them were too strong. RPBE's error is mostly that of NH₃ and two alkanes, which it binds too weakly or not at all. In rev-vdW-DF2, 7 differences between them of over 0.2 eV (0.61 on average) were 25% off, and 100% had the right sign. So rev-vdW-DF2 missed our pass mark (0.2 eV and 25%, with differences under 50% off and 85% right in sign). Trends between faces are barely tested. No measured case had a halogen, a precursor or a large ligand, or was on Mo or a compound.", "A random 75 early fragments were searched again, about three times as hard and from another seed. In rev-vdW-DF2 that found a state over 0.1 eV lower (3% of a mean formation energy) in 6 of them, by at most 0.8 eV. The larger ones among them had had about 50 to 65 starts on PET-MAD, where later ones have 112."], "first_starts_that_became_something_else_on_PET-MAD": {"cyclo[CCHCH]*": 6, "CHCC* + H*": 2}, "formation_energy_eV": {"reaction": "3 CH4(g) → CHCHC* + 5 H2(g)", "rev-vdW-DF2": 3.27, "r²SCAN+rVV10": 3.64, "optB88-vdW": 3.14, "RPBE": 4.18, "range": "1.04 eV, 29% of their mean size (0.50 eV without RPBE)", "signs": "agree"}, "in_rev-vdW-DF2": {"bonded": "C to 2 Al (×2)", "bonds_to_the_slab_Å": {"C1–Al(s)": [1.94, 1.94], "C4–Al(s)": [2.09, 2.09]}, "own_bonds_Å": {"C1–C2": 1.4, "C2–H3": 1.1, "C2–C4": 1.4, "C4–H5": 1.1}, "bader_charge_e": -2.49, "bader_charges_e": {"C1": -1.45, "C2": -0.04, "H3": 0.05, "C4": -1.06, "H5": 0.01}, "work_function_eV": {"clean": 4.22, "with_it": 4.0}, "largest_move_of_a_slab_atom_Å": 0.21, "wavenumbers_cm-1": "154 177 269 326 410 529 652 828 924 1028 1159 1245 1366 2933 2997", "structure_Å": "C1 0.00 0.00 1.06; C2 0.57 0.85 2.02; H3 0.40 0.60 3.09; C4 1.32 1.97 1.65; H5 1.74 2.60 2.45; Al(s) -1.62 0.20 0.02; Al(s) 0.81 -1.42 0.02; Al(s) 0.23 2.77 0.06; Al(s) 2.47 1.27 0.06"}, "run_times": ["a search for a fragment's poses with the learned potential PET-MAD (89 atoms): 498 s on 16 vCPUs (AMD EPYC).", "relaxations with a learned potential, and not DFT (89 atoms): 27 s on one shared H100.", "rev-vdW-DF2 relaxation of a slab, 4 runs (84 to 89 atoms): 53 to 168 s each on 16 vCPUs (AMD EPYC, Intel Xeon).", "rev-vdW-DF2 single point on a slab, with a search for lower electronic states, 3 runs (84 to 89 atoms): 25 to 516 s each on 16 vCPUs (AMD EPYC, Intel Xeon).", "r²SCAN+rVV10 single point on a slab, with a search for lower electronic states, 2 runs (84 to 89 atoms): 190 to 214 s each on 16 vCPUs (Intel Xeon).", "optB88-vdW single point on a slab, with a search for lower electronic states, 2 runs (84 to 89 atoms): 37 to 47 s each on 16 vCPUs (AMD EPYC).", "RPBE single point on a slab, with a search for lower electronic states, 2 runs (84 to 89 atoms): 58 to 71 s each on 16 vCPUs (Intel Xeon).", "rev-vdW-DF2 force constants of an adsorbate by finite differences in the DFT code (89 atoms): 968 s on 16 vCPUs (Intel Xeon)."]}